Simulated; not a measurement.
{"formula": "Ba7PtAu3", "space_group": "Cm", "property": "electric field gradients and quadrupole couplings", "method": {"name": "r²SCAN", "program": "dft", "known_error": "These runs use's own PAW data, which differ from the ground state's."}, "notes": ["The gradients are for atoms at rest. Vzz is the tensor's principal value of largest size. A coupling is the size of eQVzz/h, for the isotope's tabulated quadrupole moment Q (Stone, IAEA, INDC(NDS)-0833, 2021). A site's number counts its element's sites in the structure's order.", "Spin–orbit coupling is left out, which can move the gradients at and beside Pt and Au. In our tests it moved some heavy elements' by next to nothing, and Bi's in Bi₂Se₃ by over half.", "We haven't compared a gradient at Pt with measurement, so the known error doesn't cover it."], "caution": "Some of these results are doubtful; see the notes after them.", "values": {"sites": {"Ba1": {"Vzz_1e21_V_per_m2": 5.96, "asymmetry": 0.45, "isotope": "137Ba", "quadrupole_coupling_size_MHz": 34.0, "highest_NQR_line_MHz": 17.6}, "Ba2": {"Vzz_1e21_V_per_m2": -3.75, "asymmetry": 0.81, "isotope": "137Ba", "quadrupole_coupling_size_MHz": 21.4, "highest_NQR_line_MHz": 11.8}, "Ba3": {"Vzz_1e21_V_per_m2": -4.26, "asymmetry": 0.16, "isotope": "137Ba", "quadrupole_coupling_size_MHz": 24.3, "highest_NQR_line_MHz": 12.2}, "Ba4": {"Vzz_1e21_V_per_m2": 11.8, "asymmetry": 0.21, "isotope": "137Ba", "quadrupole_coupling_size_MHz": 67.3, "highest_NQR_line_MHz": 33.9}, "Ba5": {"Vzz_1e21_V_per_m2": 4.94, "asymmetry": 0.42, "isotope": "137Ba", "quadrupole_coupling_size_MHz": 28.2, "highest_NQR_line_MHz": 14.5}, "Pt": {"Vzz_1e21_V_per_m2": 13.0, "asymmetry": 0.39}, "Au1": {"Vzz_1e21_V_per_m2": 15.4, "asymmetry": 0.65, "Vzz_axis": "at 17° to its shortest bond (to Ba)", "isotope": "197Au", "quadrupole_coupling_size_MHz": 204, "highest_NQR_line_MHz": 109}, "Au2": {"Vzz_1e21_V_per_m2": 11.8, "asymmetry": 0.88, "Vzz_axis": "at 42° to its shortest bond (to Ba)", "isotope": "197Au", "quadrupole_coupling_size_MHz": 157, "highest_NQR_line_MHz": 87.8}}}, "structure": {"cell": {"a": 9.963, "b": 12.283, "c": 8.081, "beta": 114.29}, "sites": [["Ba", "2a", 0, 0, 0], ["Ba", "2a", 0.1792, 0, 0.6164], ["Ba", "2a", 0.5094, 0, 0.1476], ["Ba", "4b", 0.0984, 0.3379, 0.6715], ["Ba", "4b", 0.2693, 0.2543, 0.2305], ["Pt", "2a", 0.3352, 0, 0.3703], ["Au", "2a", 0.8173, 0, 0.5268], ["Au", "4b", 0.4163, 0.2271, 0.9279]], "relaxed_in": "r²SCAN", "starting_structure": "a calculated one from the Alexandria database"}, "ground_state": {"method": "r²SCAN", "program": "dft", "energy_above_hull_meV_per_atom": 66, "magnetic_order": "none"}, "notes_on_the_results": {"notes": ["By Löwdin's projections in the DFT code, Au1's d orbitals hold 9.74 electrons, and dxy + dx²−y² − (dxz + dyz)/2 − dz² is +0.02, with z along the axis of Vzz; Au2's d orbitals hold 9.70 electrons, and dxy + dx²−y² − (dxz + dyz)/2 − dz² is +0.02, with z along the axis of Vzz. These counts move charge from anions to cations, so they compare only between sites with like neighbours, and to about 0.03 electron. A positive imbalance makes Vzz more positive, but uneven p orbitals, which aren't counted, often outweigh it.", "The gradient at Pt is what is left of large parts that cancel.", "The gradient at Au1 and Au2 is less sure than the known error says. Those of linear gold(I) were 11 to 38% too small, and those of square-planar gold(III) up to 1.9 mm/s off, most of all where the measured one is near zero.", "At Ba1, Ba2, Ba3, Ba4, Ba5 and Pt, a coarser mesh of k-points may change the gradient by up to a quarter, or by 0.04 × 10²¹ V/m² where it is small.", "Where the asymmetry is near 1, Vzz's sign and axis say little."]}, "run_times": {"this_property": ["r²SCAN single point with electric field gradients (11 atoms, 490 k-points): 2.4 min on 16 vCPUs (Intel Xeon).", "r²SCAN single point with electric field gradients on a coarser k-mesh as a check (11 atoms, 192 k-points): 2.5 min on 4 vCPUs (Intel Xeon).", "r²SCAN single point (11 atoms, 192 k-points): 31 s on 16 vCPUs (AMD EPYC).", "Together these used 56 vCPU-minutes."]}}